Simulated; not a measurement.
{"formula": "Rb2Ag2USe4", "space_group": "C2/m", "property": "electric field gradients and quadrupole couplings", "method": {"name": "r²SCAN+rVV10", "program": "dft", "known_error": "In our tests on 74 crystals, none a known magnet or with a U, 83 quadrupole couplings lay typically 10% from the measured ones, but small ones can be far off, and in four salts with nearly degenerate d orbitals Fe's Mössbauer splittings were mostly 1.6 to 3 times too large."}, "notes": ["The gradients are for atoms at rest. Vzz is the tensor's principal value of largest size. A coupling is the size of eQVzz/h, for the isotope's tabulated quadrupole moment Q (Stone, IAEA, INDC(NDS)-0833, 2021). A site's number counts its element's sites in the structure's order.", "Spin–orbit coupling is left out, which can move the gradients at and beside U. In our tests it moved some heavy elements' by next to nothing, and Bi's in Bi₂Se₃ by over half.", "The gradients are those of the magnetic state, whose order, uneven filling of the orbitals or slight distortion can give a site a gradient or an asymmetry that the structure's symmetry forbids. Where it makes a site's atoms differ, the largest is given. An NQR line leaves out the hyperfine field of that order, which would split it.", "The remaining notes are on the crystal's structure and ground state.", "A partly filled 5f shell has several states in r²SCAN, and a calculation can end in one that is up to 0.1 eV per atom above the lowest, with another gap and another ranking of the magnetic orders.", "The ground state's moments on uranium are the spins alone, without the orbital moments that spin–orbit coupling brings. The real moments on uranium, and their order, may be quite different, or they may vanish.", "r²SCAN puts the filled 5f levels of uranium too high and the empty ones too low, so the real gap may be much wider than r²SCAN's.", "r²SCAN+rVV10 can choose the wrong magnetic order, or give one to a crystal that really has none."], "caution": "Some of these results are doubtful; see the notes after them.", "values": {"sites": {"Rb": {"Vzz_1e21_V_per_m2": -2.21, "asymmetry": 0.05, "Vzz_axis": "at 57° to its shortest bond (to Se)", "isotope": "87Rb", "quadrupole_coupling_size_MHz": 7.12, "highest_NQR_line_MHz": 3.56}, "Ag": {"Vzz_1e21_V_per_m2": -1.09, "asymmetry": 0.87}, "U": {"Vzz_1e21_V_per_m2": null}, "Se1": {"Vzz_1e21_V_per_m2": 10.5, "asymmetry": 0.86}, "Se2": {"Vzz_1e21_V_per_m2": 9.26, "asymmetry": 0.14}}}, "structure": {"cell": {"a": 15.422, "b": 4.264, "c": 8.097, "beta": 109.81}, "sites": [["Rb", "4i", 0.1341, 0, 0.5705], ["Ag", "4i", 0.3177, 0, 0.0165], ["U", "2a", 0, 0, 0], ["Se", "4i", 0.1923, 0, 0.1928], ["Se", "4i", 0.4889, 0, 0.2348]], "relaxed_in": "r²SCAN+rVV10", "starting_structure": "a calculated one from the Alexandria database"}, "ground_state": {"method": "r²SCAN+rVV10", "program": "dft", "energy_above_hull_meV_per_atom": 0, "magnetic_order": "antiferromagnetic"}, "notes_on_the_results": {"notes": ["In 10²¹ V/m², Vzz comes out as +8.07 (asymmetry 0.06) at U. That isn't given as a value, since the f shell may be partly filled, and this calculation can't be relied on for which of its orbitals are filled.", "Where the asymmetry is near 1, Vzz's sign and axis say little."]}, "run_times": {"this_property": ["r²SCAN+rVV10 single point with electric field gradients (18 atoms, 80 k-points, spin-polarised): 4.1 min on 16 vCPUs (Intel Xeon)."]}}